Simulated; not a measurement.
{"formula": "NbO2", "space_group": "I4_1/a", "property": "point defect", "of": {"defect": "interstitial H"}, "method": {"name": "HSE06 supercell at one k-point, with the atoms held where r²SCAN left them after a search in PBEsol, and corrected for its size", "program": "VASP 6.6.1, with our DFT code for the band gap and the permittivities, and pydefect 0.10.1 for the correction", "known_error": "Hydrogen's levels were 0.09 eV from measured ones on average in eight semiconductors."}, "notes": ["Charges from +1 to −1 were calculated, in a supercell of 72 atoms whose images lie 9.7 Å apart. There, at one mean-value k-point, away from Γ, VASP relaxed 15 defect structures with PBEsol, and then, with r²SCAN, the best at each charge that the defect held. A relaxation stops, often at its first step in the second functional, once it is predicted to gain under 4 meV more in the first or 8 meV in the second, and that gain is counted. One that runs out of steps may have up to 50 meV left. The size correction (after Kumagai and Oba) uses a static permittivity of 21 to 32 by axis.", "Only its likeliest places were calculated, so a lower one may have been missed. Only the nearest neighbours are listed, so longer bonds may be left out.", "The remaining notes are on the crystal's structure and ground state.", "A crystal with this formula and space group has been made, but this one began from another, predicted structure, and needn't have the same arrangement of atoms."], "caution": "Some of these results are doubtful; see the notes after them.", "structure": {"origin_choice": 2, "cell": {"a": 9.688, "c": 5.991}, "sites": [["Nb", "16f", 0.0115, 0.0078, 0.2767], ["O", "16f", 0.1027, 0.4012, 0.0078], ["O", "16f", 0.1094, 0.3851, 0.4868]], "relaxed_in": "r²SCAN", "starting_structure": "a calculated one from the Open Quantum Materials Database"}, "values": {"host_band_gap_eV": 1.28, "stable_charges": [1, -1], "further_charges_may_be_stable": true, "transition_levels": [{"charges": "+1/-1", "above_valence_band_eV": 1.24, "below_conduction_band_eV": 0.04}]}, "ground_state": {"method": "r²SCAN", "program": "our DFT code", "energy_above_hull_meV_per_atom": 0, "magnetic_order": "none"}, "notes_on_the_results": {"notes": ["VASP then ran HSE06 on two of the defect's structures and on the perfect cell, with the atoms held. Those are the states that were stable in r²SCAN or might become so, and the hybrid hasn't tested any other charge. The valence-band top is the perfect cell's highest level, moved by r²SCAN's step from its k-point to the true top, and the gap of 1.3 eV is HSE06's by our DFT code.", "As the Fermi level rises through the gap, the defect's charge goes from +1 to −1. (+1/−1) lies 1.24 eV above the valence-band top and 0.04 eV below the conduction-band bottom. It takes more than one electron at once, but there the charge 0 lies 0.03 eV higher by a hydrogen-like estimate, so near that a negative U isn't shown.", "Counting from the valence-band top, the study from r²SCAN's energies, in the same gap, has (+1/−1) at 1.06 eV.", "At a charge of +1, it has 1 O at 0.99 Å. At a charge of −1, it has 3 Nb at 1.85 to 2.11 Å and 3 O at 1.99 to 2.11 Å.", "The level (+1/−1) lies so near the conduction-band bottom that the charge −1 may not be stable.", "The remaining notes are on the crystal's structure and ground state.", "At its size, the gap in r²SCAN is typically 20 to 40% too narrow, by our tests, and can be under half the real one."]}, "run_times": {"this_property": ["Our DFT code, r²SCAN single point (24 atoms, 32 k-points): 9 s on 4 vCPUs (AMD EPYC).", "Our DFT code, HSE06 single point with band energies (24 atoms, 81 k-points, bands at 2 k-points): 2.3 min on 16 vCPUs (AMD EPYC).", "Our DFT code, r²SCAN single point with band energies (24 atoms, 81 k-points, bands at 4 k-points): 13 s on 4 vCPUs (AMD EPYC).", "Our DFT code, r²SCAN DFPT Γ-point phonons, permittivity and Born charges with their ground state (24 atoms, 160 k-points, further k-points of its own for the field's response): 1.9 min on 16 vCPUs (AMD EPYC).", "pydefect, finite-size charge corrections, 17 runs: 2 to 3 s each on 4 vCPUs, summing to 42 s.", "Its runs, timed or not, include those on the perfect crystal, and the semilocal search for the defect's structures."]}}